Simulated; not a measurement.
{"formula": "V2O5", "space_group": "Cc", "property": "point defect", "of": {"defect": "Nb on V's site", "site": ["V", "4a", 0.2024, 0.2708, 0.7061]}, "method": {"name": "r²SCAN supercell at one k-point, searched from several starting structures in PBEsol, relaxed in VASP, given its energies by single points in our DFT code, corrected for its size, and set against HSE06's band edges", "program": "VASP 6.6.1 for the supercells' structures, with our DFT code for their energies, our DFT code for the band edges and the permittivity, and pydefect 0.10.1 for the correction", "known_error": "Twenty-nine levels of Ti to Cu, nearly all in tetrahedral semiconductors, were 0.2 eV from measured ones on average, but both in gaps of over 3.5 eV were 0.8 too high; formation energies were 0.5 eV off for Schottky and Frenkel pairs, nearly all in halides, and a like calculation of neutral oxygen vacancies was 0.8 eV off; those tests had no 4d or 5d guest. All those tests but the oxygen vacancies' had VASP's energies for the supercells, and not our DFT code's. The cells weren't relaxed again in our DFT code, which would usually change the energies only slightly."}, "notes": ["Where Nb has a partly filled d or f shell, its levels are less sure, since r²SCAN misplaces such a shell.", "An electron that might trap itself beside it wasn't sought. Only the nearest neighbours are listed, so longer bonds may be left out. In such a compound of V, HSE06's gap may be too wide as well as too narrow, and the levels' depths err with it. The edges' error also passes into the formation energies of charged states, and of those with a shallow or localised carrier.", "The remaining notes are on the crystal's structure and ground state.", "The gap in r²SCAN is typically 20 to 30% too narrow, by our tests."], "caution": "Some of these results are doubtful; see the notes after them.", "values": {"host_band_gap_eV": 2.98, "stable_charges": null, "transition_levels": [{"charges": "+3/+2", "above_valence_band_eV": null, "below_conduction_band_eV": null}, {"charges": "+2/0", "above_valence_band_eV": null, "below_conduction_band_eV": null}], "formation_energy_with_fermi_level_at_valence_band_top_eV": {"+3": null, "+2": null, "0": 0.46}, "formation_energy_with_fermi_level_in_mid_gap_eV": 0.46, "growth_for_these_energies": {"favours_the_defect": "most", "chemical_potentials_from_elements_at_0_K_eV": {"Nb": -7.3, "V": -5.51}, "in_equilibrium_with": ["solid NbVO₅ from the Materials Project"]}, "unpaired_electrons": {"+3": null, "+2": 0, "0": 0}}, "structure": {"cell": {"a": 7.603, "b": 7.31, "c": 7.568, "beta": 116.41}, "sites": [["V", "4a", 0, 0.1266, 0], ["V", "4a", 0.2024, 0.2708, 0.7061], ["O", "4a", 0.1191, 0.2632, 0.9038], ["O", "4a", 0.1623, -0.0197, 0.1732], ["O", "4a", 0.3306, 0.5039, 0.3222], ["O", "4a", 0.3906, 0.245, 0.6119], ["O", "4a", 0.5167, 0.1575, 0.0203]], "relaxed_in": "r²SCAN", "starting_structure": "a calculated one from the Open Quantum Materials Database"}, "ground_state": {"method": "r²SCAN", "program": "our DFT code", "energy_above_hull_meV_per_atom": 15, "magnetic_order": "none"}, "notes_on_the_results": {"notes": ["Charges from +4 to −2 were calculated, in a supercell of 70 atoms whose images lie 10.5 Å apart. There, at one mean-value k-point, away from Γ, VASP relaxed 23 defect structures with PBEsol, and then, with r²SCAN, the best at each charge that the defect held. A relaxation stops, often at its first step in the second functional, once it is predicted to gain under 4 meV more in the first or 8 meV in the second, and that gain is counted. One that runs out of steps may have up to 50 meV left. The size correction (after Kumagai and Oba) uses a static permittivity of 16 to 34 by axis. Of two sites it is on the one that is lowest at a charge of 0, by 0.63 eV in PBEsol. Its other charges were started only there, and on another site its levels may differ.", "Aligned by the mean electrostatic potential, HSE06's valence-band top lies 0.62 eV below r²SCAN's, and its conduction-band bottom 0.49 eV above r²SCAN's, whose gap is 1.86 eV with the supercell's settings. Unless it is said below, a deep level stays put while those edges move, so its depth changes by that edge's shift.", "The formation energies and levels are from single points in our DFT code with r²SCAN, at the same k-point, on the structures that VASP relaxed: the perfect cell's and the defect's at charges of +4, +3, +2 and 0, and also as the trapped hole distorts it. The elements' energies are our DFT code's too, as the chemical potentials are. The structures, the spins, the orbitals that decide which states count and the relaxation that follows a capture are VASP's. So are r²SCAN's own gap and band edges above.", "At a charge of 0, it has 5 O at 1.76 to 2.04 Å, where V had 5 O at 1.57 to 1.92 Å. At a charge of +3, with one unpaired electron and 83% of the atoms' spin on two O, it has 5 O at 1.84 to 2.24 Å, where V had 5 O at 1.57 to 1.92 Å (of which 1 O is now 2.36 Å away), and lies 0.9 Å off the site, and one O atom has moved 1.0 Å off its site, and two O have formed a bond of 1.35 Å.", "The closed shell at a charge of +2 came out unstable beside a stable open one, from whose structure it wasn't started. So a lower form or spin of it may have been missed, and its energy and levels aren't settled.", "These numbers aren't settled, and are only for information. With the Fermi level at the valence-band top, the formation energy came out at −0.91 eV at a charge of +2.", "With the Fermi level at the valence-band top, the formation energy is 0.08 eV at a charge of +1. By these runs that charge is never stable.", "O₂ is taken as no richer than at 1000 K and 1 bar, and all else is at 0 K. With the Fermi level near enough to the valence-band top its energy is below zero, so it would form until it had pushed the Fermi level back.", "With two or more holes, this defect may have a lower structure than the search found, since the atoms around it can then bond or move in more ways than were tried. So the values that this is likeliest to change aren't given, and the others are for the structures that were found.", "The remaining notes are on the crystal's structure and ground state.", "The crystal lies 15 meV per atom above another structure of this formula, one from our own calculations in space group P4/n."]}, "run_times": {"this_property": ["Our DFT code, r²SCAN single point (14 atoms, 63 k-points): 11 s on 4 vCPUs (AMD EPYC).", "Our DFT code, HSE06 single point with band energies (14 atoms, 63 k-points, bands at 2 k-points): 73 s on 16 vCPUs (AMD EPYC).", "Our DFT code, r²SCAN single point with band energies (14 atoms, 96 k-points, bands at 4 k-points): 15 s on 4 vCPUs (AMD EPYC).", "Our DFT code, r²SCAN DFPT Γ-point phonons, permittivity and Born charges with their ground state (14 atoms, 100 k-points, further k-points of its own for the field's response): 50 s on 16 vCPUs (AMD EPYC).", "pydefect, finite-size charge corrections, 32 runs: 2 to 5 s each on 4 vCPUs (AMD EPYC), summing to 95 s.", "Our DFT code, r²SCAN single point, 6 runs (70 atoms, 1 k-point): from 14 s (charged cell) to 27 s (spin-polarised, charged cell) on 4 vCPUs (Intel Xeon), summing to 2.0 min.", "Our DFT code, r²SCAN single point with band energies (14 atoms, 96 k-points, bands at 15 k-points): 14 s on 4 vCPUs (Intel Xeon).", "Its runs, timed or not, include those on the perfect crystal, and any on an element, but not those behind its hull of competing phases."]}}